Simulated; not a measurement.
{"formula": "Sr2NiRuO6", "space_group": "P4/mnc", "property": "relaxed structure and formation energy", "method": {"name": "r²SCAN+U (U = 2.4 eV on Ni)", "program": "dft", "known_error": "On oxides and halides with a U in our tests, it missed measured formation enthalpies by 0.03 eV per atom and volumes by 1% on average. Its competing phases and elements may have used any of our builds. Put on one zero, their energies agreed within 0.13 meV per atom in nine of ten, but about one magnetic run in fifty ended in another state."}, "notes": ["A learned potential took the relaxation's first steps, and DFT finished it. No distortion of lower symmetry was looked for, except any that an order of spins or orbitals brings, so the crystal may be unstable against one.", "The hull is built from a list of measured and predicted phases of these elements, in the same method. Most of those were relaxed by a learned potential and then loosely by DFT, which in a few left the potential's cell as it was.", "The energies of the metals with a U, and of O₂, F₂ and Cl₂, each have a shift that is fitted to measured formation enthalpies.", "The states at the Fermi level are averaged over about 0.1 eV.", "A label such as O1 counts that element's sites, in the structure's order.", "The formation energy is relative to fcc Sr (ferromagnetic in r²SCAN, unlike the real metal; the moments lower that metal by about 8 meV per Sr atom), Ni's fitted energy, hcp Ru and O₂'s fitted energy.", "The calculation leaves out spin–orbit coupling, which is strong on Ru, and can change or remove the moments, and with them the order and any gap.", "r²SCAN+U can choose the wrong magnetic order, or give one to a crystal that really has none."], "caution": "Some of these results are doubtful; see the notes after them.", "structure": {"cell": {"a": 5.512, "c": 7.915}, "sites": [["Sr", "4d", 0, 0.5, 0.25], ["Ni", "2a", 0, 0, 0], ["Ru", "2b", 0, 0, 0.5], ["O", "4e", 0, 0, 0.2573], ["O", "8h", 0.2284, 0.286, 0]], "relaxed_in": "r²SCAN+U (U = 2.4 eV on Ni)", "before_relaxation": {"source": "a calculated one from the Alexandria database", "space_group": "P4/mnc", "cell": {"a": 5.568, "c": 8.038}, "sites": [["Sr", "4d", 0, 0.5, 0.25], ["Ni", "2a", 0, 0, 0], ["Ru", "2b", 0, 0, 0.5], ["O", "4e", 0, 0, 0.2572], ["O", "8h", 0.2207, 0.2931, 0]]}}, "values": {"formation_energy_eV_per_atom": -2.081, "energy_above_hull_meV_per_atom": 10, "band_gap_eV": 0.0, "states_at_fermi_level_per_eV_per_atom": 0.46, "unenhanced_sommerfeld_coefficient_mJ_per_K2_per_mol_of_atoms": 1.09, "density_g_per_cm3": 5.95, "volume_Å3_per_atom": 12.02, "magnetic_order": "ferromagnetic", "kind_of_order_is_decided_in_this_method": true, "net_moment_μB_per_formula_unit": 4.0, "dimensions_of_bonding": 3, "is_polar": false, "nearest_neighbours_Å": {"Ru–O": 1.91, "Ni–O": 2.02, "Sr–O": 2.63}, "neighbours": {"Sr": "12 O (4 at 2.63, 4 at 2.76 and 4 at 2.94 Å) [SrO₁₂ cuboctahedron]", "Ni": "6 O (4 at 2.02 and 2 at 2.04 Å) [NiO₆ octahedron]", "Ru": "6 O (4 at 1.91 and 2 at 1.92 Å) [RuO₆ octahedron]", "O1": "1 Ru at 1.92 Å, 1 Ni at 2.04 Å (Ru–O–Ni 180°) and 4 Sr at 2.76 Å", "O2": "1 Ru at 1.91 Å, 1 Ni at 2.02 Å (Ru–O–Ni 167°) and 4 Sr (2 at 2.63 and 2 at 2.94 Å)"}, "shortest_distances_of_other_pairs_Å": {"Sr–Ni": 3.39, "Sr–Ru": 3.39, "Sr–Sr": 3.9, "Ni–Ru": 3.9}, "lowest_mixture_of_other_formulas": [{"formula": "Sr3NiRu2O9", "space_group": "P-3m1", "share_of_atoms": 0.75, "formation_energy_eV_per_atom": -2.165, "structure_is_from": "Alexandria"}, {"formula": "SrNiO3", "space_group": "Pnma", "share_of_atoms": 0.25, "formation_energy_eV_per_atom": -1.87, "structure_is_from": "our own calculations"}], "energy_above_that_mixture_meV_per_atom": 10}, "notes_on_the_results": {"notes": ["Through its 12 O, Sr shares faces with 6 Sr, 4 Ni and 4 Ru, and corners with 12 Sr. Through its 6 O, Ni shares faces with 8 Sr, and corners with 6 Ru. Through its 6 O, Ru shares faces with 8 Sr, and corners with 6 Ni.", "Another structure of this formula, one from the Materials Project in space group Fm-3m, lies 2 meV per atom above the crystal, which counts as a tie, and has nearly the same volume.", "The Ru ions lie on a symmetry axis and, by a rough count from the net moment, may have their d level partly filled. Uniform strains that split it led to no clearly lower state, but no run started from a Jahn–Teller distortion that alternates from ion to ion. So r²SCAN+U could have missed a gap that needs such a distortion, or an order of the orbitals or charges.", "Occupations of the d shells' natural orbitals, out of 1 for each spin, with U = 2.4 eV on Ni: Ni, majority 1.00 × 3, 0.98 × 2 and minority 0.98 × 3, 0.15 × 2.", "The electrons with a U may settle in several states, and this is the lowest that a search found in this cell.", "The crystal comes out as a metal with its U, which suits insulators: a U favours moments, and an order of charges or orbitals that would open a gap can be missed."]}, "run_times": {"relaxation_and_ground_state": ["The learned potential PET-OMat, first guess at the structure, which DFT may not use (20 atoms): 6 s on 4 vCPUs (AMD EPYC).", "r²SCAN+U single point, 17 runs (20 atoms): from 15 s (36 k-points, spin-polarised, light settings) to 39 s (64 k-points, spin-polarised, light settings) on 4 vCPUs (Intel Xeon), summing to 8.1 min.", "r²SCAN+U single point, 14 runs (spin-polarised): from 20 s (40 atoms, 36 k-points, light settings) to 5.2 min (80 atoms, 128 k-points) on 16 vCPUs, summing to 14 min.", "r²SCAN+U search for the lowest filling of the orbitals, 2 runs (20 atoms, 18 k-points, spin-polarised, light settings): 20 to 44 s each on 4 vCPUs (Intel Xeon).", "r²SCAN+U relaxation, 4 runs (spin-polarised): from 19 s (20 atoms, 150 k-points, 6 steps) to 5.0 min (40 atoms, 200 k-points, 8 steps) on 16 vCPUs, summing to 9.8 min.", "r²SCAN+U single point with band energies, 2 runs (20 atoms, 512 k-points, spin-polarised): 35 s (bands at 3 k-points) and 66 s (bands at 100 k-points) on 16 vCPUs (Intel Xeon).", "Together these used 7.4 vCPU-hours."]}}